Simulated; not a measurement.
{"material": "Ta₂Ni on AlGaN₂(000-1)", "family": "contacts to nitride semiconductors", "design": {"semiconductor": "AlGaN2", "face": "(000-1)", "contact": "Ta2Ni"}, "name": "Ta₂Ni on AlGaN₂(000-1)", "semiconductor": "AlGaN2", "semiconductor_face": "(000-1)", "contact": "Ta2Ni", "contact_structure": "relaxed from COD 1524530", "contact_space_group": "I4/mcm", "spin": "none, so any magnetic order is left out", "terminating_element": null, "segregated_element": null, "method": "Periodic cells of alternating semiconductor and contact, each with two interfaces and its own orientation of the contact, which takes the strain. The learned potential PET-MAD chose each cell's endings and arrangement. Our DFT code then relaxed all but the semiconductor's middle in r²SCAN (PAW, 480 eV). A barrier joins r²SCAN's Fermi level to the bulk's HSE06 band edges through the electrostatic potential in that middle, with spin–orbit coupling in the valence edge. It is the named face's, and the interface energy is the mean of that face's and the opposite one's. The interface energy is against the bulk semiconductor and the strained contact, whose strain energy is the learned potential's, at the chemical potentials given, which are in the middle of any range that is left free, and against the pure element for any added atoms. That with no reservoir has each cell at the potentials that favour it least, of those that the two crystals allow with the difference between the two mixed elements held as given. A relaxation has settled once its forces are under 0.12 eV/Å and the next step promises under 0.03 eV, or once they are under 0.35 eV/Å and two steps have gained under 0.03 eV.", "check_against_measurements": {"summary": "This method failed its comparison with measurements on such contacts. Against published electron barriers of 13 contacts on GaN and AlN, it was 1.16 eV off (root mean square), though studies of n-type and p-type layers differ by more than that among themselves. Within one study, the difference between two contacts was 1.00 eV off, which is worse than the 0.42 eV of predicting none. AlGaN₂, BN, most compounds and interface energies are unchecked. That comparison came before the search was made to favour stoichiometric faces, and a rerun of most of its cases was still worse than predicting none. The calculated gaps of GaN and AlN are 3.15 and 5.61 eV, against a measured 3.43 (Liu et al., MRS Proceedings) and 6.02 (Physical Review B 82, 075208, 2010). So these values are this method's, and aren't known to be a real contact's.", "properties": {}}, "notes": ["with one cell, the barrier is that of the arrangement found, and another search could give a different one", "across this face the ordered alloy is a stack of pure planes, and each face is tried with only three of its four endings, so which parent compound's layer the contact meets, and a surplus of up to a plane, needn't be a preference", "on this polar face the barrier is rough, as the potential's slope in the semiconductor's middle is followed in a straight line to the face", "every interface is clean and at 0 K; the search lets the outer 3 to 4 Å of each crystal mix, which for a reactive metal can take up most or all of the contact, as that may be only 11 Å thick", "the search is short and can miss the lowest arrangement, and the barriers have no image lowering or band bending", "the k-mesh is shifted to leave out the zone's centre, so states at a band's very edge aren't sampled; a negative barrier means that the Fermi level lies in the band, and its size is rough", "VASP supplied the band edges' small steps from the k-mesh to the true extrema, and the spin–orbit shift", "the two mixed elements' chemical potentials differ as the energies of formation of AlN and GaN do, or as nearly as the contact allows", "in choosing the cells, any more or less N than a stoichiometric face has was priced at whichever end of the semiconductor's range of chemical potentials favours it least", "AlGaN₂ is an ordered crystal, which stands for the alloy with equal parts", "the search could add or remove outer atoms, so the element that meets the contact needn't be the one that usually ends this face"], "caution": "Some of these results are doubtful; see the notes after them.", "electron_barrier_eV": 2.37, "hole_barrier_eV": 1.81, "hse06_band_gap_eV": 4.18, "interface_energy_J_per_m2": 1.24, "interface_energy_with_no_reservoir_J_per_m2": 2.04, "values_are": "means over the cells", "cells_without_a_result": 0, "barrier_standard_error_eV": 0.27, "barrier_standard_error_is": "from the 0.27 eV by which such a contact's cells usually scatter", "chemical_potentials_against_the_elements_eV": {"Al": -2.6, "Ga": -0.65, "N": -0.65, "Ta": -0.19, "Ni": -0.38}, "cells": [{"contact_face": "(110)", "contact_strains_percent": [-0.8, -4.9], "area_angstrom2": 60.0, "formula": "Al28Ga28N65Ni18Ta35", "electron_barrier_eV": 2.37, "hole_barrier_eV": 1.81, "interface_energy_J_per_m2": 1.24, "rough_electron_barrier_at_the_opposite_face_eV": 0.98, "depth_of_the_deepest_atom_whose_bonding_differs_from_the_bulks_angstrom": 5.2, "k_mesh": [4, 4, 1], "largest_force_eV_per_angstrom": 0.252, "relaxation_settled": true, "thickest_mixed_layer_angstrom": 1.2, "contact_atoms": 53, "contact_atoms_over_3.6_angstrom_from_the_semiconductors": 27, "structure_from_the_learned_potential": {"lattice_angstrom": [[6.291, 5.448, 0.0], [-7.864, 2.724, 0.0], [1.309, -1.625, 35.234]], "species": ["Ta", "Ta", "Ta", "Ta", "Ta", "Ta", "Ta", "N", "Ta", "N", "N", "Ta", "N", "Ta", "N", "N", "Ta", "N", "Ga", "Ga", "N", "N", "N", "Ga", "Ga", "N", "N", "N", "N", "Ga", "Ga", "Ga", "Al", "Al", "Al", "Al", "Al", "Al", "Al", "N", "N", "N", "N", "N", "N", "N", "Ga", "Ga", "Ga", "Ga", "Ga", "Ga", "Ga", "N", "N", "N", "N", "N", "N", "N", "Al", "Al", "Al", "Al", "Al", "Al", "Al", "N", "N", "N", "N", "N", "N", "N", "Ga", "Ga", "Ga", "Ga", "Ga", "Ga", "Ga", "N", "N", "N", "N", "N", "N", "N", "Al", "Al", "Al", "Al", "Al", "Al", "Al", "N", "N", "N", "N", "N", "N", "N", "Ga", "Ga", "Ga", "Ga", "Ga", "Ga", "Ga", "N", "N", "N", "N", "N", "N", "N", "Al", "Al", "Al", "Al", "Al", "Al", "Al", "N", "N", "N", "N", "N", "N", "N", "Ni", "Ni", "Ni", "Ni", "Ni", "Ni", "Ta", "Ta", "N", "N", "Ta", "Ta", "Ta", "Ta", "Ta", "Ta", "Ta", "Ta", "Ta", "Ta", "Ni", "Ni", "Ni", "Ni", "Ni", "Ni", "Ta", "Ta", "Ta", "Ta", "Ta", "Ta", "Ta", "Ta", "Ta", "Ta", "Ta", "Ta", "Ni", "Ni", "Ni", "Ni", "Ni", "Ni"], "cartesian_positions_angstrom": [[1.173, 2.08, -13.18], [-1.972, 5.516, -13.224], [2.814, 6.501, -13.207], [0.616, 4.794, -11.842], [3.337, 3.596, -11.728], [-1.359, 2.794, -11.642], [-4.408, 3.517, -11.47], [-0.79, 6.209, -11.577], [0.266, -0.031, -11.331], [2.392, 5.572, -11.469], [4.833, 4.36, -10.536], [1.195, 2.43, -10.32], [-5.968, 3.162, -10.096], [-2.01, 5.246, -10.322], [-0.618, 1.441, -10.114], [-2.959, 3.296, -10.073], [3.878, 6.06, -10.268], [-0.212, 4.041, -10.023], [3.118, 3.396, -8.516], [-6.28, 3.394, -8.078], [1.537, 2.62, -7.537], [-3.233, 5.388, -7.448], [3.14, 5.405, -8.551], [-3.157, 3.49, -8.057], [-0.087, 3.624, -8.017], [-4.702, 2.639, -7.296], [-7.868, 2.637, -7.263], [-1.596, 2.688, -7.269], [0.057, 5.371, -7.214], [1.778, 6.174, -7.436], [-1.519, 6.298, -7.973], [-1.734, 0.757, -7.394], [-4.709, 2.75, -5.381], [-3.186, 5.448, -5.479], [-1.57, 2.758, -5.365], [-0.024, 5.412, -5.332], [0.05, -0.035, -5.353], [1.572, 2.711, -5.506], [3.143, 5.477, -5.259], [-6.275, 3.646, -4.849], [3.122, 3.632, -4.881], [-3.147, 3.651, -4.834], [-1.604, 6.325, -4.835], [-1.528, 0.917, -4.804], [0.023, 3.604, -4.831], [1.539, 6.375, -4.791], [-6.291, 3.632, -2.846], [3.145, 3.632, -2.846], [-3.145, 3.632, -2.846], [-1.573, 6.356, -2.846], [-1.573, 0.908, -2.846], [0.0, 3.632, -2.846], [1.573, 6.356, -2.846], [-4.718, 2.724, -2.178], [-3.145, 5.448, -2.178], [-1.573, 2.724, -2.178], [0.0, 5.448, -2.178], [0.0, 0.0, -2.178], [1.573, 2.724, -2.178], [3.145, 5.448, -2.178], [-4.718, 2.724, -0.286], [-3.145, 5.448, -0.286], [-1.573, 2.724, -0.286], [0.0, 5.448, -0.286], [0.0, 0.0, -0.286], [1.573, 2.724, -0.286], [3.145, 5.448, -0.286], [-6.291, 3.632, 0.286], [3.145, 3.632, 0.286], [-3.145, 3.632, 0.286], [-1.573, 6.356, 0.286], [-1.573, 0.908, 0.286], [0.0, 3.632, 0.286], [1.573, 6.356, 0.286], [-6.291, 3.632, 2.252], [3.145, 3.632, 2.252], [-3.145, 3.632, 2.252], [-1.573, 6.356, 2.252], [-1.573, 0.908, 2.252], [0.0, 3.632, 2.252], [1.573, 6.356, 2.252], [-4.718, 2.724, 2.919], [-3.145, 5.448, 2.919], [-1.573, 2.724, 2.919], [0.0, 5.448, 2.919], [0.0, 0.0, 2.919], [1.573, 2.724, 2.919], [3.145, 5.448, 2.919], [-4.717, 2.725, 4.814], [-3.145, 5.45, 4.818], [-1.571, 2.723, 4.814], [0.0, 5.45, 4.809], [0.002, -0.001, 4.813], [1.573, 2.724, 4.805], [3.147, 5.448, 4.814], [-6.293, 3.637, 5.391], [3.135, 3.63, 5.391], [-3.144, 3.631, 5.383], [-1.568, 6.357, 5.394], [-1.569, 0.906, 5.391], [0.006, 3.633, 5.388], [1.571, 6.354, 5.383], [0.013, 3.64, 7.342], [-6.3, 3.638, 7.349], [1.568, 6.348, 7.34], [3.122, 3.628, 7.351], [-3.144, 3.636, 7.343], [-1.558, 0.909, 7.353], [-1.564, 6.358, 7.361], [-4.729, 2.718, 7.985], [-3.163, 5.462, 7.977], [-1.553, 2.739, 7.994], [3.148, 5.448, 7.998], [0.01, 5.438, 8.043], [-7.851, 2.727, 8.038], [1.553, 2.715, 8.082], [-4.691, 2.7, 9.854], [-3.143, 5.462, 9.857], [-1.553, 2.766, 9.875], [3.181, 5.479, 9.871], [-0.004, 5.465, 9.948], [-1.573, 8.149, 9.938], [1.533, 2.7, 9.985], [-3.154, 3.645, 10.313], [-1.55, 0.943, 10.4], [-1.587, 6.339, 10.408], [1.599, 6.344, 10.471], [3.108, 3.646, 10.478], [-6.252, 3.573, 10.58], [-0.001, 3.674, 10.672], [1.948, 4.57, 12.038], [-1.618, 1.556, 12.183], [-2.976, 3.611, 12.222], [-4.427, 5.481, 12.203], [2.115, 6.907, 12.282], [-1.903, 5.982, 12.27], [-5.974, 3.238, 12.615], [-0.511, 3.801, 12.867], [-1.517, 7.873, 12.995], [0.865, 2.236, 13.03], [4.176, 4.894, 13.214], [1.462, 5.786, 14.452], [-2.793, 2.178, 14.486], [-3.196, 4.887, 14.499], [2.026, 3.081, 14.474], [-0.18, 1.26, 14.572], [-1.151, 6.607, 14.627], [-0.634, 3.957, 15.867], [-5.351, 3.07, 15.791], [4.069, 4.865, 15.958], [-1.437, 1.696, 16.761], [0.168, 6.242, 16.763], [-4.576, 5.307, 16.74], [-3.005, 3.504, 16.741], [-1.409, 8.051, 16.766], [1.712, 4.42, 16.735], [2.496, 6.703, 17.579], [-2.199, 5.759, 17.6], [0.937, 2.146, 17.581], [-1.651, 3.067, 19.004], [-0.088, 7.632, 19.008], [3.064, 3.995, 18.974], [5.109, 5.746, 19.021], [0.357, 4.836, 18.99], [-4.334, 3.932, 18.984], [0.895, 2.158, 20.44], [2.481, 6.726, 20.354], [-2.173, 5.751, 20.37], [-1.415, 8.006, 21.353], [1.768, 4.467, 21.171], [-3.014, 3.47, 21.279], [-1.476, 1.654, 21.33], [0.18, 6.269, 21.294], [-4.545, 5.33, 21.192]]}, "structure_relaxed_in_r2scan": {"lattice_angstrom": [[6.291, 5.448, 0.0], [-7.864, 2.724, 0.0], [1.268, -1.638, 35.314]], "species": ["Ta", "Ta", "Ta", "Ta", "Ta", "Ta", "Ta", "N", "Ta", "N", "N", "Ta", "N", "Ta", "N", "N", "Ta", "N", "Ga", "Ga", "N", "N", "N", "Ga", "Ga", "N", "N", "N", "N", "Ga", "Ga", "Ga", "Al", "Al", "Al", "Al", "Al", "Al", "Al", "N", "N", "N", "N", "N", "N", "N", "Ga", "Ga", "Ga", "Ga", "Ga", "Ga", "Ga", "N", "N", "N", "N", "N", "N", "N", "Al", "Al", "Al", "Al", "Al", "Al", "Al", "N", "N", "N", "N", "N", "N", "N", "Ga", "Ga", "Ga", "Ga", "Ga", "Ga", "Ga", "N", "N", "N", "N", "N", "N", "N", "Al", "Al", "Al", "Al", "Al", "Al", "Al", "N", "N", "N", "N", "N", "N", "N", "Ga", "Ga", "Ga", "Ga", "Ga", "Ga", "Ga", "N", "N", "N", "N", "N", "N", "N", "Al", "Al", "Al", "Al", "Al", "Al", "Al", "N", "N", "N", "N", "N", "N", "N", "Ni", "Ni", "Ni", "Ni", "Ni", "Ni", "Ta", "Ta", "N", "N", "Ta", "Ta", "Ta", "Ta", "Ta", "Ta", "Ta", "Ta", "Ta", "Ta", "Ni", "Ni", "Ni", "Ni", "Ni", "Ni", "Ta", "Ta", "Ta", "Ta", "Ta", "Ta", "Ta", "Ta", "Ta", "Ta", "Ta", "Ta", "Ni", "Ni", "Ni", "Ni", "Ni", "Ni"], "cartesian_positions_angstrom": [[1.21, 2.084, -13.246], [-1.9, 5.54, -13.287], [2.872, 6.498, -13.279], [0.64, 4.772, -11.9], [3.38, 3.604, -11.82], [-1.342, 2.813, -11.735], [-4.376, 3.557, -11.547], [-0.732, 6.234, -11.549], [0.269, -0.038, -11.401], [2.388, 5.633, -11.522], [4.829, 4.411, -10.603], [1.207, 2.445, -10.392], [-5.974, 3.218, -10.152], [-1.999, 5.247, -10.387], [-0.607, 1.47, -10.242], [-2.942, 3.344, -10.117], [3.865, 6.094, -10.317], [-0.19, 4.05, -10.057], [3.081, 3.391, -8.515], [-6.326, 3.418, -8.08], [1.522, 2.612, -7.462], [-3.25, 5.389, -7.429], [3.045, 5.422, -8.686], [-3.162, 3.516, -8.068], [-0.08, 3.601, -8.03], [-4.723, 2.637, -7.322], [-7.924, 2.642, -7.273], [-1.611, 2.668, -7.29], [0.061, 5.357, -7.216], [1.745, 6.18, -7.524], [-1.529, 6.292, -8.022], [-1.841, 0.712, -7.41], [-4.714, 2.739, -5.398], [-3.19, 5.447, -5.488], [-1.574, 2.745, -5.38], [-0.02, 5.414, -5.342], [0.03, -0.032, -5.369], [1.569, 2.709, -5.493], [3.162, 5.478, -5.281], [-6.28, 3.634, -4.837], [3.124, 3.63, -4.844], [-3.151, 3.643, -4.831], [-1.602, 6.326, -4.826], [-1.52, 0.928, -4.76], [0.014, 3.606, -4.817], [1.543, 6.374, -4.78], [-6.291, 3.632, -2.846], [3.145, 3.632, -2.846], [-3.145, 3.632, -2.846], [-1.573, 6.356, -2.846], [-1.573, 0.908, -2.846], [0.0, 3.632, -2.846], [1.573, 6.356, -2.846], [-4.718, 2.724, -2.178], [-3.145, 5.448, -2.178], [-1.573, 2.724, -2.178], [0.0, 5.448, -2.178], [0.0, 0.0, -2.178], [1.573, 2.724, -2.178], [3.145, 5.448, -2.178], [-4.718, 2.724, -0.286], [-3.145, 5.448, -0.286], [-1.573, 2.724, -0.286], [0.0, 5.448, -0.286], [0.0, 0.0, -0.286], [1.573, 2.724, -0.286], [3.145, 5.448, -0.286], [-6.291, 3.632, 0.286], [3.145, 3.632, 0.286], [-3.145, 3.632, 0.286], [-1.573, 6.356, 0.286], [-1.573, 0.908, 0.286], [0.0, 3.632, 0.286], [1.573, 6.356, 0.286], [-6.291, 3.632, 2.252], [3.145, 3.632, 2.252], [-3.145, 3.632, 2.252], [-1.573, 6.356, 2.252], [-1.573, 0.908, 2.252], [0.0, 3.632, 2.252], [1.573, 6.356, 2.252], [-4.718, 2.724, 2.919], [-3.145, 5.448, 2.919], [-1.573, 2.724, 2.919], [0.0, 5.448, 2.919], [0.0, 0.0, 2.919], [1.573, 2.724, 2.919], [3.145, 5.448, 2.919], [-4.716, 2.728, 4.819], [-3.145, 5.451, 4.825], [-1.57, 2.725, 4.82], [0.002, 5.452, 4.815], [0.001, 0.002, 4.819], [1.573, 2.727, 4.81], [3.146, 5.45, 4.822], [-6.29, 3.64, 5.382], [3.137, 3.632, 5.384], [-3.142, 3.633, 5.379], [-1.567, 6.359, 5.387], [-1.568, 0.91, 5.385], [0.008, 3.637, 5.38], [1.572, 6.359, 5.379], [0.015, 3.645, 7.344], [-6.294, 3.641, 7.347], [1.57, 6.357, 7.347], [3.124, 3.634, 7.355], [-3.142, 3.642, 7.351], [-1.555, 0.917, 7.36], [-1.561, 6.358, 7.364], [-4.725, 2.728, 7.979], [-3.16, 5.467, 7.966], [-1.549, 2.747, 7.984], [3.15, 5.453, 7.981], [0.014, 5.443, 8.029], [-7.846, 2.728, 8.014], [1.555, 2.716, 8.063], [-4.675, 2.707, 9.871], [-3.142, 5.465, 9.862], [-1.556, 2.785, 9.883], [3.181, 5.484, 9.872], [0.001, 5.48, 9.953], [-1.578, 8.148, 9.924], [1.534, 2.71, 9.978], [-3.147, 3.657, 10.309], [-1.543, 0.952, 10.353], [-1.587, 6.344, 10.392], [1.606, 6.363, 10.443], [3.106, 3.654, 10.451], [-6.262, 3.576, 10.567], [0.012, 3.691, 10.659], [1.895, 4.524, 12.071], [-1.62, 1.514, 12.164], [-2.995, 3.593, 12.257], [-4.401, 5.497, 12.205], [2.113, 6.857, 12.297], [-1.919, 5.979, 12.283], [-6.028, 3.234, 12.589], [-0.524, 3.784, 12.868], [-1.544, 7.847, 12.999], [0.836, 2.231, 12.985], [4.155, 4.892, 13.218], [1.428, 5.767, 14.44], [-2.784, 2.15, 14.487], [-3.214, 4.866, 14.49], [2.022, 3.067, 14.44], [-0.188, 1.255, 14.558], [-1.179, 6.599, 14.652], [-0.641, 3.943, 15.849], [-5.364, 3.034, 15.756], [4.066, 4.842, 15.97], [-1.439, 1.683, 16.774], [0.162, 6.22, 16.772], [-4.574, 5.288, 16.725], [-3.007, 3.498, 16.733], [-1.41, 8.045, 16.781], [1.703, 4.406, 16.736], [2.476, 6.715, 17.557], [-2.191, 5.742, 17.611], [0.943, 2.138, 17.541], [-1.649, 3.048, 19.01], [-0.082, 7.608, 19.001], [3.083, 3.98, 18.965], [5.082, 5.743, 19.055], [0.371, 4.84, 19.013], [-4.346, 3.932, 18.972], [0.903, 2.15, 20.424], [2.471, 6.699, 20.387], [-2.151, 5.729, 20.408], [-1.405, 8.011, 21.364], [1.785, 4.434, 21.192], [-3.012, 3.459, 21.281], [-1.479, 1.66, 21.335], [0.191, 6.265, 21.314], [-4.536, 5.319, 21.196]]}}], "notes_on_the_results": {"notes": ["in cell 1 the two interfaces together hold much more N than the semiconductor's formula gives, as the search could add and remove atoms; a real contact with less N to draw on could have another barrier", "the search could add or remove atoms at the chemical potentials given, as if from a reservoir, and the interface energy includes what that gained; had the two crystals been their only source, with pure elements left over or the alloy's proportions shifted, the same cells would give 2.04 J/m², or less if those elements reacted in turn"]}, "run_times": ["structure search with the learned potential PET-MAD (174 atoms): 579 s on 16 vCPUs (Intel Xeon).", "r²SCAN relaxation in our DFT code (174 atoms): 358 s on 16 vCPUs (Intel Xeon).", "r²SCAN single point in our DFT code (174 atoms): 2,234 s on 16 vCPUs (Intel Xeon)."]}